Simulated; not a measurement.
{"formula": "NaNbO3", "space_group": "R-3", "property": "elastic stiffness", "method": {"name": "r²SCAN, from the stresses under strains of about 1% with the atoms relaxed, at 0 K", "program": "dft", "known_error": "In our tests of r²SCAN on semiconductors and insulators without moments, the bulk modulus was typically 6% from the measured one (167 crystals), and the shear modulus 4%, mostly too high (57)."}, "notes": ["The constants are the independent ones, in Voigt's notation, with x along a and y in the plane of a and b.", "The first three moduli are a polycrystal's, as Hill's means of Reuss's and Voigt's bounds, and they give the sound speeds and the Debye temperature. The hydrostatic bulk modulus is a single crystal's, in the limit of zero pressure. The minimum conductivity is Cahill's estimate of what vibrations alone would carry in the same solid fully disordered, at high temperature, and isn't the crystal's.", "An elastically stable crystal can still have unstable vibrations.", "The remaining notes are on the crystal's structure and ground state.", "In a wide-gap oxide of Ti, V, Nb, Ta, Mo or W, the gap in r²SCAN is typically 0 to 15% below the measured edge of absorption, by our tests."], "values": {"bulk_modulus_GPa": 87.1, "shear_modulus_GPa": 43.5, "young_modulus_GPa": 112, "poisson_ratio": 0.29, "elastically_stable": true, "elastic_constants_GPa": {"C11": 214, "C12": 104, "C13": 32.5, "C33": 102, "C44": 31.1, "C14": 5.8, "C15": 8.6}, "density_g_per_cm3": 4.25, "hydrostatic_bulk_modulus_GPa": 77.6, "bulk_modulus_bounds_GPa": [77.6, 96.6], "shear_modulus_bounds_GPa": [39.6, 47.5], "universal_anisotropy_index": 1.2, "bulk_over_shear_modulus": 2.0, "young_moduli_along_x_y_z_GPa": [153, 153, 95.9], "linear_compressibilities_along_x_y_z_per_TPa": [2.29, 2.29, 8.3], "longitudinal_sound_speed_km_per_s": 5.84, "transverse_sound_speed_km_per_s": 3.2, "mean_sound_speed_km_per_s": 3.57, "debye_temperature_K": 454, "minimum_lattice_thermal_conductivity_W_per_m_K": 1.2}, "measured": ["Measured on NaNbO3 (Pbcm): bulk modulus 157.5 GPa (298 K).", "Measured on NaNbO3 (orthorhombic, Pbcm): density 4.55 g/cm³."], "structure": {"cell": {"a": 5.342, "c": 15.54}, "sites": [["Na", "6c", 0, 0, 0.1421], ["Nb", "6c", 0, 0, 0.3518], ["O", "18f", 0.0109, 0.3964, 0.9278]], "relaxed_in": "r²SCAN", "starting_structure": "a measured one from the Crystallography Open Database"}, "ground_state": {"method": "r²SCAN", "program": "dft", "energy_above_hull_meV_per_atom": 0, "magnetic_order": "none"}, "run_times": {"this_property": ["r²SCAN relaxation in a fixed cell for the elastic constants, 4 runs (10 atoms, 196 k-points, 5 steps): 10 to 24 s each on 16 vCPUs, summing to 65 s.", "r²SCAN relaxation in a fixed cell for the elastic constants (10 atoms, 196 k-points, 1 step): 14 s on 4 vCPUs (Intel Xeon Platinum 8375C).", "Together these used 18 vCPU-minutes."]}}